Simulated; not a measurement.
{"formula": "Ca4MgGa", "space_group": "C2/c", "property": "electric field gradients and quadrupole couplings", "method": {"name": "r²SCAN", "program": "dft", "known_error": "In our tests on 74 crystals, 83 quadrupole couplings of various elements lay typically 10% from the measured ones, and within 25% four times in five, though small ones can be far off."}, "notes": ["The gradients are for atoms at rest. Vzz is the tensor's principal value of largest size. A coupling is the size of eQVzz/h, for the isotope's tabulated quadrupole moment Q (Stone, IAEA, INDC(NDS)-0833, 2021). A site's number counts its element's sites in the structure's order."], "caution": "Some of these results are doubtful; see the notes after them.", "structure": {"cell": {"a": 9.487, "b": 14.136, "c": 6.442, "beta": 108.7}, "sites": [["Ca", "8f", 0.1066, 0.1717, 0.0535], ["Ca", "8f", 0.2166, 0.4195, 0.3682], ["Mg", "4e", 0, 0.6231, 0.25], ["Ga", "4e", 0, 0.9999, 0.25]], "relaxed_in": "r²SCAN", "starting_structure": "a calculated one from the Alexandria database"}, "values": {"sites": {"Ca1": {"Vzz_1e21_V_per_m2": 1.6, "asymmetry": 0.57, "isotope": "43Ca", "quadrupole_coupling_size_MHz": 1.58, "highest_NQR_line_MHz": 0.327}, "Ca2": {"Vzz_1e21_V_per_m2": 1.71, "asymmetry": 0.15, "isotope": "43Ca", "quadrupole_coupling_size_MHz": 1.69, "highest_NQR_line_MHz": 0.361}, "Mg": {"Vzz_1e21_V_per_m2": -0.52, "asymmetry": 0.14, "isotope": "25Mg", "quadrupole_coupling_size_MHz": 2.5, "highest_NQR_line_MHz": 0.748}, "Ga": {"Vzz_1e21_V_per_m2": 9.09, "asymmetry": 0.56, "Vzz_axis": "along c (towards a neighbouring Ga)", "isotope": "69Ga", "quadrupole_coupling_size_MHz": 37.6, "highest_NQR_line_MHz": 19.8}}}, "ground_state": {"method": "r²SCAN", "program": "dft", "energy_above_hull_meV_per_atom": 71, "magnetic_order": "none"}, "notes_on_the_results": {"notes": ["By Löwdin's projections, Ga's p orbital along the axis of Vzz holds 0.69 electrons, and the two across it 1.11 each on average. These counts move charge from anions to cations, so they compare only between sites with like neighbours, and to about 0.03 electron. In our tests such counts followed large changes of a gradient, but not always those of about 10%.", "At Ca1, Ca2 and Mg, a coarser mesh of k-points may change the gradient by up to a quarter, or by 0.04 × 10²¹ V/m² where it is small."]}, "run_times": {"this_property": ["r²SCAN single point with electric field gradients, 2 runs (12 atoms): 12 s (216 k-points) and 33 s (490 k-points) on 16 vCPUs (AMD EPYC).", "r²SCAN single point (12 atoms, 216 k-points): 22 s on 16 vCPUs (Intel Xeon).", "Together these used 18 vCPU-minutes."]}}